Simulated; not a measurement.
{"formula": "TaV6Mo5", "space_group": "Cmmm", "property": "Bader charges", "method": {"name": "r²SCAN, with Bader's analysis of the density", "program": "our DFT code", "known_error": "In our tests on over 100 crystals, our DFT code's and VASP's mean charges of an element differed by 0.01 e in the median, and by about 0.3 e at most, in perchlorates, where our DFT code's match a calculation with all the electrons."}, "notes": ["Sites are numbered by element in the order of the structure's list, and are given only where an element's atoms differ by 0.05 e or more.", "A Bader charge is not an oxidation state: in a salt it's usually smaller, and in an alloy it also counts how the atoms share the space.", "Our own script averages the atoms' charges, and gives any maximum of the density on a bond between two like atoms of a non-metal or metalloid to those atoms.", "Electrons between the atoms, as in an electride, count as an atom's unless the density has a maximum there.", "The values leave out spin–orbit coupling."], "structure": {"cell": {"a": 4.354, "b": 12.987, "c": 6.155}, "sites": [["Ta", "2a", 0, 0, 0], ["V", "4l", 0, 0.5, 0.2553], ["V", "8n", 0, 0.1694, 0.2532], ["Mo", "2d", 0, 0, 0.5], ["Mo", "4i", 0, 0.3346, 0], ["Mo", "4j", 0, 0.3329, 0.5]], "relaxed_in": "r²SCAN", "starting_structure": "a calculated one from the Alexandria database"}, "values": {"mean_charges_e": {"Ta": -0.04, "V": 0.58, "Mo": -0.69}, "charges_of_unlike_sites_e": {"Mo1": -0.7, "Mo2": -0.72, "Mo3": -0.64}, "mean_basin_volumes_Å3": {"Ta": 17.3, "V": 11.0, "Mo": 18.1}}, "ground_state": {"method": "r²SCAN", "program": "our DFT code", "energy_above_hull_meV_per_atom": 42, "magnetic_order": "none"}, "run_times": {"this_property": ["Our DFT code, r²SCAN single point with Bader charges (12 atoms, 540 k-points): 17 s on 16 vCPUs (AMD EPYC)."]}}